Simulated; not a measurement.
{"formula": "KNaAuP", "space_group": "P2_1/m", "property": "refractive index and optical absorption", "method": {"name": "r²SCAN+rVV10 by independent particles, moved to HSE06's gap, without excitons, local fields, phonons or spin–orbit coupling", "program": "dft", "known_error": "In our tests on 54 crystals with direct gaps over 1.2 eV, it missed the refractive index measured below the gap by 3% on average, while Abbe numbers were about a quarter too high, and absorption near the edge was often only half the measured."}, "notes": ["If p, d or f levels of Au form a band edge, spin–orbit coupling mixes them, which can brighten a weak or forbidden transition, though not one that parity forbids, and can shrink the spread between polarisations.", "The onsets share the error of HSE06's gap. In our tests on 150 semiconductors to which it gave 1 to 4 eV, HSE06 missed the measured gap by 0.3 eV on average, and was up to about 1 eV too narrow in ionic ones.", "The remaining notes are on the crystal's structure and ground state.", "With spin–orbit coupling a gap in r²SCAN+rVV10 is usually too narrow, so it needn't be nearer the real one than the gap without."], "caution": "Some of these results are doubtful; see the notes after them.", "structure": {"cell": {"a": 5.662, "b": 5.804, "c": 6.088, "beta": 104.52}, "sites": [["K", "2e", 0.4559, 0.25, 0.8224], ["Na", "2e", 0.8218, 0.25, 0.4924], ["Au", "2a", 0, 0, 0], ["P", "2e", 0.2414, 0.25, 0.2854]], "relaxed_in": "r²SCAN+rVV10", "starting_structure": "a calculated one from the Open Quantum Materials Database"}, "values": {"refractive_index_at_long_wavelengths": 2.88, "electronic_permittivity": 8.5, "refractive_index_at_589_nm": 3.18, "refractive_index_at_589_nm_by_polarisation": {"along b": 3.38, "at 30° from c": 2.59, "at 45° from a": 3.57}, "birefringence_at_long_wavelengths": 1.084, "birefringence_at_589_nm": 0.977, "abbe_number": null, "onset_of_direct_absorption_at_1_per_μm_eV": 1.51, "onset_above_band_gap_eV": 0.37, "onset_of_direct_absorption_at_10_per_μm_eV": 1.71, "direct_absorption_at_589_nm_per_μm": 24, "efficiency_of_an_ideal_solar_cell_0.5_μm_thick_by_direct_absorption_percent": 23.3}, "ground_state": {"method": "r²SCAN+rVV10", "program": "dft", "energy_above_hull_meV_per_atom": 23, "magnetic_order": "none"}, "notes_on_the_results": {"notes": ["Every transition is moved up by 0.36 eV, which makes the least direct gap 1.36 eV, as in HSE06. The band gap in HSE06 is 1.14 eV, and without phonons nothing is absorbed between the two.", "The transition across r²SCAN+rVV10's least direct gap, at Γ, is weak: its Kane energy 2|p|²/m is 0.36 eV, as a mean over polarisations. The first transition at that point whose mean Kane energy is 1 eV or more lies 0.17 eV higher.", "Some polarisation reaches 1 per μm at 1.42 eV, and at 2.22 eV all of them do, a spread of 0.80 eV. The first polarisation lies at 10° from c and the last nearly perpendicular to the bc plane, 84° apart.", "Up to 8 eV, the mean ε₂, smoothed by 0.1 eV, has peaks of 8.7 at 1.9 eV and 10 at 3.7 eV.", "Light of 589 nm lies above the direct gap, so the index there is the real part of a complex one, which we haven't tested and which can change fast with the wavelength. The mean index doesn't rise from 656 nm to 486, where it is 3.53 and 2.61, so it has no Abbe number.", "The mean indices, the absorption, its onsets and the efficiency are from n and k averaged over the three principal polarisations, whose permittivities are the eigenvalues of the complex tensor. The electronic permittivity is the mean of those eigenvalues in the static limit, and so needn't be the mean index squared. At 589 nm the three polarisations have indices of 2.59, 3.38 and 3.56, and coefficients 4πk/λ of 4.0, 66 and 0.91 per μm. The onsets that are given for single polarisations are for linear ones, which needn't be these. Where the polarisations differ much, a real film or powder can be far from their mean, depending on its grains' size and orientation.", "Sunlight (AM1.5G) offers 42.8 mA/cm² above the band gap of 1.14 eV, of which a film 500 nm thick on a mirror, with no reflection at its front, absorbs 30.1 by direct transitions. With only the radiative loss of a perfect absorber with that gap, a film's efficiency would be 23.3%.", "Spin–orbit coupling, which is left out, narrows the least direct gap by 0.09 eV, and may move the onsets by as much.", "The remaining notes are on the crystal's structure and ground state.", "At its size, the gap in r²SCAN+rVV10 is typically 20 to 40% too narrow, by our tests, and can be under half the real one."]}, "run_times": {"this_property": ["HSE06 single point with band energies (8 atoms, 80 k-points, bands at 4 k-points): 33 s on 16 vCPUs (Intel Xeon).", "r²SCAN+rVV10 single point with independent-particle optics (8 atoms, 168 k-points, 84-point k-mesh for the optics, 79 bands, k·p interpolation between the k-points): 80 s on 4 vCPUs (Intel Xeon).", "r²SCAN+rVV10 single point with independent-particle optics (8 atoms, 168 k-points, 1 k-point for the optics, 13 empty bands): 37 s on 4 vCPUs (Intel Xeon).", "Together these used 17 vCPU-minutes."]}}